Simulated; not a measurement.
{"formula": "Mg2Ni2AgZn5", "space_group": "P4/mbm", "property": "relaxed structure and formation energy", "method": {"name": "r²SCAN", "program": "dft", "known_error": "On alloys and other crystals with few anions or none in our tests, it missed measured formation enthalpies by 0.05 eV per atom and volumes by 1.5% on average. Its competing phases and elements may have used any of our builds. Put on one zero, their energies agreed within 0.13 meV per atom in nine of ten, but about one magnetic run in fifty ended in another state."}, "notes": ["A learned potential took the relaxation's first steps, and DFT finished it. No distortion of lower symmetry was looked for, except any that an order of spins or orbitals brings, so the crystal may be unstable against one.", "The hull is built from a list of measured and predicted phases of these elements, in the same method. Most of those were relaxed by a learned potential and then loosely by DFT, which in a few left the potential's cell as it was.", "In our tests the cohesive energies of 22 transition metals missed by 0.4 eV per atom on average, and a compound carries its elements' errors in proportion.", "The states at the Fermi level are averaged over about 0.1 eV.", "A label such as Zn1 counts that element's sites, in the structure's order.", "The formation energy is relative to hcp Mg, ferromagnetic fcc Ni, fcc Ag and hcp Zn.", "Our list of phases has no other structure of this formula, so none was compared."], "values": {"formation_energy_eV_per_atom": -0.154, "energy_above_hull_meV_per_atom": 72, "cohesive_energy_eV_per_atom": 2.45, "band_gap_eV": 0.0, "states_at_fermi_level_per_eV_per_atom": 0.38, "unenhanced_sommerfeld_coefficient_mJ_per_K2_per_mol_of_atoms": 0.89, "density_g_per_cm3": 6.76, "volume_Å3_per_atom": 14.75, "magnetic_order": "none", "dimensions_of_bonding": 3, "is_polar": false, "nearest_neighbours_Å": {"Ni–Zn": 2.42, "Mg–Ni": 2.56, "Ag–Zn": 2.73}, "neighbours": {"Mg": "3 Ni (1 at 2.56 and 2 at 2.60 Å), 10 Zn (2 at 2.90, 4 at 2.94 and 4 at 3.08 Å) and 2 Ag at 3.22 Å", "Ni": "6 Zn (2 at 2.42 and 4 at 2.49 Å), 3 Mg (1 at 2.56 and 2 at 2.60 Å) and 1 Ni at 2.90 Å", "Ag": "8 Zn at 2.73 Å and 4 Mg at 3.22 Å", "Zn1": "4 Ni at 2.42 Å, 4 Zn at 2.62 Å and 4 Mg at 2.90 Å", "Zn2": "2 Ni at 2.49 Å, 4 Zn (1 at 2.62, 1 at 2.69 and 2 at 2.73 Å), 2 Ag at 2.73 Å and 4 Mg (2 at 2.94 and 2 at 3.08 Å)"}, "shortest_distances_of_other_pairs_Å": {"Ni–Ag": 3.49, "Mg–Mg": 3.88, "Ag–Ag": 3.88}, "lowest_mixture_of_other_formulas": [{"formula": "Ni16Zn53", "space_group": "Cmce", "share_of_atoms": 0.373, "formation_energy_eV_per_atom": -0.201, "structure_is_from": "the Materials Project"}, {"formula": "Mg2NiZn3", "space_group": "R-3m", "share_of_atoms": 0.3, "formation_energy_eV_per_atom": -0.253, "structure_is_from": "Alexandria"}, {"formula": "MgAg", "space_group": "Pm-3m", "share_of_atoms": 0.2, "formation_energy_eV_per_atom": -0.211, "structure_is_from": "the Materials Project"}, {"formula": "NiZn", "space_group": "P4/mmm", "share_of_atoms": 0.127, "formation_energy_eV_per_atom": -0.254, "structure_is_from": "the Materials Project"}], "energy_above_that_mixture_meV_per_atom": 72}, "structure": {"cell": {"a": 8.725, "c": 3.876}, "sites": [["Mg", "4g", 0.1747, 0.6747, 0], ["Ni", "4g", 0.3823, 0.8823, 0], ["Ag", "2a", 0, 0, 0], ["Zn", "2c", 0, 0.5, 0.5], ["Zn", "8j", 0.0735, 0.2084, 0.5]], "relaxed_in": "r²SCAN", "before_relaxation": {"source": "a calculated one from the Alexandria database", "space_group": "P4/mbm", "cell": {"a": 8.837, "c": 3.944}, "sites": [["Mg", "4g", 0.1749, 0.6749, 0], ["Ni", "4g", 0.3826, 0.8826, 0], ["Ag", "2a", 0, 0, 0], ["Zn", "2c", 0, 0.5, 0.5], ["Zn", "8j", 0.0742, 0.2089, 0.5]]}}, "notes_on_the_results": {"notes": ["No lower state came from starting with parallel or opposed spins."]}, "run_times": {"relaxation_and_ground_state": ["The learned potential PET-OMat, first guess at the structure, which DFT may not use (20 atoms): 8 s on 4 vCPUs (AMD EPYC).", "r²SCAN single point, 5 runs (20 atoms): from 10 s (108 k-points, light settings) to 46 s (108 k-points, spin-polarised, light settings) on 4 vCPUs, summing to 1.8 min.", "r²SCAN single point, 6 runs: from 9 s (20 atoms, 288 k-points) to 63 s (40 atoms, 54 k-points, spin-polarised, light settings) on 16 vCPUs, summing to 2.6 min.", "r²SCAN relaxation (20 atoms, 126 k-points, 5 steps): 18 s on 16 vCPUs (Intel Xeon).", "r²SCAN single point with band energies (20 atoms, 160 k-points, bands at 103 k-points): 23 s on 16 vCPUs (Intel Xeon).", "Together these used 60 vCPU-minutes."]}}